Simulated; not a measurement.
{"formula": "GdYAgIn", "space_group": "F-43m", "property": "orbital make-up of the electronic states", "method": {"name": "r²SCAN, with Löwdin's projections of the states", "program": "our DFT code", "known_error": "In our tests on 61 crystals, our DFT code and VASP agreed within 0.05 eV on a centre and 1 point on a share nine times in ten, but another choice of orbitals often changes a share by 10 to 60% of itself, and typically moves a centre by 0.1 eV, or by 0.3 for an early metal's d and 0.7 for a metal's p."}, "notes": ["Our DFT code projects the states on free atoms' orbitals, made orthogonal by Löwdin's method, and our own script averages over energy, so counts and shares are approximate.", "A shell's centre is the mean energy of the middle 80% of its filled states, over all its element's atoms, and its marks are the means around their 10% and 90% points. Its count includes its share of the bonds, so a formally empty shell has one too.", "r²SCAN puts Gd's filled 4f states about 3 eV too high, and its empty ones too low.", "Energies are from the Fermi level, and states are counted down to −12 eV, or −17 for Gd 5d, Y 4d, In 5s and In 5p. A shell may have gaps between its marks, so its centre is a mean and needn't be a level. Weight in a distant band can pull a mark far out, and the centre too.", "Densities of states are of both spins, and are converged to about 5%, except beside narrow peaks and in dips. Those at the Fermi level are averaged over about 0.1 eV, so beside a steep edge they take in its tail.", "The rest of the states lies in shells that aren't named, such as most elements' outer s, or in no orbital, as between the atoms. Most metals' empty p shells aren't projected on, so their neighbours' counts and shares take in part of that weight.", "The d shells of Gd and Y are wide enough to take in part of the neighbours' states, so their weight in the filled states and at the Fermi level can be too high.", "These states are calculated without spin–orbit coupling, which would split Gd 4f and In 5p.", "The remaining notes are on the crystal's structure and ground state.", "r²SCAN can choose the wrong magnetic order in a metal."], "caution": "The crystal's structure or ground state is in some doubt; see the notes after the results.", "structure": {"cell": {"a": 7.442}, "sites": [["Gd", "4a", 0, 0, 0], ["Y", "4b", 0.5, 0.5, 0.5], ["Ag", "4c", 0.25, 0.25, 0.25], ["In", "4d", 0.75, 0.75, 0.75]], "relaxed_in": "r²SCAN", "starting_structure": "a calculated one from the Alexandria database"}, "values": {"filled_shells": {"Gd 5d": {"electrons_per_atom": 2.2, "centre_eV": -1.81, "lower_mark_eV": -5.1, "upper_mark_eV": -0.2}, "Gd 4f": {"electrons_per_atom": 7.0, "centre_eV": -5.71, "lower_mark_eV": -5.7, "upper_mark_eV": -5.7}, "Y 4d": {"electrons_per_atom": 2.0, "centre_eV": -1.79, "lower_mark_eV": -5.1, "upper_mark_eV": -0.2}, "Ag 4d": {"electrons_per_atom": 9.8, "centre_eV": -4.89, "lower_mark_eV": -5.1, "upper_mark_eV": -4.5}, "In 5s": {"electrons_per_atom": 1.2, "centre_eV": -5.64, "lower_mark_eV": -6.6, "upper_mark_eV": -3.3}, "In 5p": {"electrons_per_atom": 2.7, "centre_eV": -1.59, "lower_mark_eV": -4.0, "upper_mark_eV": -0.3}}, "states_at_the_fermi_level_per_eV_per_atom": 0.5, "mean_states_per_eV_per_atom_in_ranges_from_the_fermi_level": {"−1.5 to 0 eV": 0.72, "−0.3 to 0 eV": 0.72, "0 to 0.3 eV": 0.44, "0 to 1.5 eV": 1.51}, "shares_at_the_fermi_level_percent": {"Gd 5d": 37, "Y 4d": 37, "In 5p": 16, "Ag 4d": 3, "Gd 4f": 1, "the rest": 6}, "states_at_the_fermi_level_per_eV_per_atom_of_its_element": {"Gd 5d": 0.73, "Gd 4f": 0.016, "Y 4d": 0.73, "Ag 4d": 0.067, "In 5s": 0.009, "In 5p": 0.31}}, "ground_state": {"method": "r²SCAN", "program": "our DFT code", "energy_above_hull_meV_per_atom": 5, "magnetic_order": "antiferromagnetic"}, "notes_on_the_results": {"notes": ["Within 1.5 eV of the Fermi level the density of states, per eV and atom and averaged over about 0.1 eV, is highest (6.28) at +1.45 eV. Within 1.5 eV of the Fermi level it is lowest (0.33) at +0.80 eV.", "The remaining notes are on the crystal's structure and ground state.", "In its magnetic order, a distortion strains the crystal by up to 0.9%, which is averaged out in the structure that is given."]}, "run_times": {"this_property": ["Our DFT code, r²SCAN single point with density of states (8 atoms, 245 k-points, 1,521-point k-mesh for the density of states, spin-polarised): 63 s on 16 vCPUs (Intel Xeon)."]}}